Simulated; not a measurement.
{"formula": "C14H14ClN3O2", "space_group": "P2_1", "property": "refractive index and optical absorption", "method": {"name": "r²SCAN+rVV10 by independent particles, moved to HSE06's gap, without excitons, local fields, phonons or spin–orbit coupling", "program": "dft", "known_error": "In our tests on three crystals of molecules or rare-gas atoms the refractive index was 6 to 9% too high, partly because their relaxed cells are denser than the measured ones."}, "notes": ["Local fields, which are strong in a molecule or a molecular ion, would lower the index most along its bonds, and can halve the birefringence, though they hardly changed a carbonate's.", "The onsets rest on HSE06's gap, which is too narrow in such crystals, and leave out excitons, which lower a real edge and so take back much of that error, or reverse it. In our two tests, that gap lay 0.3 and 0.4 eV above the measured edge of absorption.", "The remaining notes are on the crystal's structure and ground state.", "In a crystal of molecules, the gap in r²SCAN+rVV10 was typically 35 to 45% narrower than by G₀W₀ in our tests."], "values": {"refractive_index_at_long_wavelengths": 1.8, "electronic_permittivity": 3.24, "refractive_index_at_589_nm": 1.87, "refractive_index_at_589_nm_by_polarisation": {"along b": 1.67, "at 37° from a": 1.79, "at 32° from c": 2.11}, "birefringence_at_long_wavelengths": 0.369, "birefringence_at_589_nm": 0.441, "abbe_number": 15, "onset_of_direct_absorption_at_1_per_μm_eV": 3.77, "onset_above_band_gap_eV": 0.0, "onset_of_direct_absorption_at_10_per_μm_eV": 3.77, "direct_absorption_at_589_nm_per_μm": 0, "efficiency_of_an_ideal_solar_cell_0.5_μm_thick_by_direct_absorption_percent": 0.3}, "structure": {"cell": {"a": 6.553, "b": 3.79, "c": 26.298, "beta": 94.67}, "sites": [["C", "2a", 0.028, 0, 0.4204], ["C", "2a", 0.0294, 0.7294, 0.3377], ["C", "2a", 0.0845, 0.6188, 0.2455], ["C", "2a", 0.109, 0.2651, 0.7788], ["C", "2a", 0.1005, 0.1778, 0.9444], ["C", "2a", 0.1322, 0.9062, 0.3786], ["C", "2a", 0.1767, 0.1434, 0.6617], ["C", "2a", 0.1784, 0.4169, 0.5797], ["C", "2a", 0.2501, 0.4632, 0.2244], ["C", "2a", 0.2812, 0.2385, 0.6201], ["C", "2a", 0.2769, 0.3848, 0.172], ["C", "2a", 0.3088, 0.3467, 0.9502], ["C", "2a", 0.4351, 0.1943, 0.1576], ["C", "2a", 0.4637, 0.1186, 0.1041], ["H", "2a", -0.0182, 0.3657, 0.931], ["H", "2a", 0.0625, 0.0765, 0.9813], ["H", "2a", 0.086, 0.3636, 0.8169], ["H", "2a", 0.1055, 0.1418, 0.4521], ["H", "2a", 0.0991, -0.0437, 0.9179], ["H", "2a", 0.1652, 0.4793, 0.7559], ["H", "2a", 0.1638, 0.4837, 0.1429], ["H", "2a", 0.2309, 0.0672, 0.7829], ["H", "2a", 0.2567, -0.0035, 0.6926], ["H", "2a", 0.2911, 0.9786, 0.377], ["H", "2a", 0.3123, 0.5799, 0.9745], ["H", "2a", 0.4402, 0.1657, 0.6192], ["H", "2a", 0.4277, 0.1662, 0.9656], ["H", "2a", 0.4521, 0.5893, 0.814], ["O", "2a", 0.3462, 0.1949, 0.0676], ["O", "2a", 0.3573, 0.4499, 0.8994], ["N", "2a", 0.1401, 0.6199, 0.2964], ["N", "2a", 0.3303, 0.4767, 0.3062], ["N", "2a", 0.395, 0.3835, 0.2631], ["Cl", "2a", 0.3141, 0.5473, 0.5289]], "relaxed_in": "r²SCAN+rVV10", "starting_structure": "a measured one from the Crystallography Open Database"}, "ground_state": {"method": "r²SCAN+rVV10", "program": "dft", "energy_above_hull_meV_per_atom": 278, "magnetic_order": "none"}, "notes_on_the_results": {"notes": ["Every transition is moved up by 0.75 eV, which makes the least direct gap 3.77 eV, as in HSE06. That is also its band gap.", "The transition across r²SCAN+rVV10's least direct gap, at Γ, is allowed: its Kane energy 2|p|²/m is 1.81 eV, as a mean over polarisations. Several states lie at each end, and the Kane energy is summed over those at one end.", "Some polarisation reaches 1 per μm at 3.77 eV, and at 4.13 eV all of them do, a spread of 0.35 eV. The first polarisation lies at 28° from c and the last at 33° from a, 90° apart.", "Up to 11 eV, the mean ε₂, smoothed by 0.1 eV, has 7 peaks, of which the lowest in energy and the most prominent are 2.9 at 3.9 eV, 3.1 at 4.9 eV, 2.4 at 5.6 eV and 2.9 at 6.2 eV.", "The remaining notes are on the crystal's structure and ground state.", "Its volume ends 8% smaller and its cell's b ends 7% shorter than in the measured structure from which it began. The calculation leaves out thermal and zero-point expansion."]}, "run_times": {"this_property": ["HSE06 single point with band energies (68 atoms, 15 k-points, bands at 8 k-points): 53 s on 32 vCPUs (Intel Xeon).", "r²SCAN+rVV10 single point with independent-particle optics (68 atoms, 30 k-points, 264 bands, k·p interpolation between the k-points): 90 s on 16 vCPUs (Intel Xeon).", "r²SCAN+rVV10 single point with independent-particle optics (68 atoms, 30 k-points, 1 k-point for the optics, 94 empty bands): 67 s on 16 vCPUs (Intel Xeon).", "Together these used 70 vCPU-minutes."]}}